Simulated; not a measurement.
{"film": "amorphous In–Ga oxide (In:Ga = 1:1)", "defect": "an oxygen vacancy", "method": "Plane-wave PAW DFT in our DFT code, at the one k-point (¼, ¼, ¼) and at the film's own fixed lattice. r²SCAN found the structures, with the middle of a smooth cutoff at 330 eV in the searches and then at 540 eV. HSE06, DD-PBE0 and HISS are single points at those structures, at 510 eV. DD-PBE0 has 1/ε∞ = 0.275 of exact exchange, by the film's calculated ε∞, and HISS is a double range-separated hybrid. An even number of electrons was relaxed without spin, and then tested for a lower magnetic state in r²SCAN, but in the hybrids only at saddles with a narrow gap. \"HSE06, relaxed\" is no single point, but has each structure converged again in HSE06. At each charge DFT relaxed starting structures about the site, and for a full shell that stayed there a learned potential proposed more. The lowest form at the site was taken, which needn't be the lowest in the cell. Where hops were searched, it then settled, step by step, into any lower minimum that it reaches with its electrons kept, either over less than 0.2 eV or, if that minimum is no hop away, by a way no higher than its lowest hop. Values are for the settled form unless they say otherwise. A vacancy lies at that O site of the perfect film which is left over when all O are matched to those by the least movement, so it can move while trapped electrons stay on some of the same metals. An ionised one often settles at another site, and its main level then includes that move. Annealing, which wasn't done, would let an ionised one find lower sites and the glass close up further about it, and so raise its levels. A formation energy has the Fermi level at the conduction edge, counts O from ½O₂ and H from ½H₂ at rest, and has Kumagai and Oba's correction for a charge's images. A level (q/q′) is the Fermi level at which those charges tie. Levels are counted from the same method's conduction edge in the perfect cell, with its atoms at rest, so a negative one is in the gap and a positive one in the band. A hop moves an O or H by over 1.5 Å to another site, or changes what an H is bonded to. It keeps any trapped electrons at every minimum and saddle on its way, and in r²SCAN has a barrier back of at least 0.15 eV. Its barrier is r²SCAN's highest saddle over the start, with no zero-point energy or correction for images. Where it has several, those within 0.1 eV of that one were tested too, and some lower ones, as where its prefactor is large. Its rate adds the waiting time over any of them that lengthens the wait by a quarter or more in some method. An untested one may still be the slowest. A rate is along that one way, and counts no time in any minimum but the start. A hop's end may fall further. A single hop may be undone, so these aren't the activation energies of diffusion. Rates are from harmonic transition-state theory with quantum modes and no thermal expansion, times Skodje and Truhlar's tunnelling factor for a parabolic barrier. A prefactor is one saddle's rate divided by exp(−barrier/kT), so it includes the zero-point energy, which the barrier leaves out. Every method's rate has r²SCAN's prefactor, in which any other mode within 15 cm⁻¹ of zero counts as 15. A site that has no such form, as one that traps nothing, has no value. A hop is a site's lowest of its sort in r²SCAN, even where the defect would sooner ionise. A site has no value where none of that sort was converged, and may have none where its search suggests a lower one, so those that have one needn't be typical. Nor has it one in a method in which the hop is shallow, with a filled level at its start or a counted saddle over the conduction edge or within 0.3 eV of it. Two sites of a cell that give the same values, as where they lead to one form, count once. Each quantity is over the sites that have it in all the methods shown, and a method that lacks over a fifth of its sites isn't shown. Sites are grouped by the metals about the vacant site, the hydroxyl's O or the hydride, and for a level about the O that was taken out.", "film's_making": "The film is modelled by 8 cubic, periodic and stoichiometric cells of 180 atoms, with no surface and no hydrogen of their own. A learned potential cooled each from a melt, at 10 K/ps from 1,900 to 700 K, at no pressure. r²SCAN relaxed the cells to zero pressure, though a cube keeps a shear stress of about 1 GPa, and aged them: it put a vacancy (neutral, and +2) or a proton at each O, or a hydride beside each metal atom, relaxed, undid that and relaxed again, and kept any form that was over 0.04 eV lower with no O–O or metal–metal bond. A wider search can still find lower ones. A sputtered or ALD film isn't made so, and its structure may differ.", "known_errors": {"levels": "At 34 sites r²SCAN's search was repeated with twice the effort and another seed. Of their 60 forms, 49 kept their energy within 0.05 eV. Seven came out lower, by up to 0.4 eV (about 30% of r²SCAN's gap), and four higher, by up to 0.75. Forms in five compositions were relaxed again in cells eight times as large, in r²SCAN at the lower cutoff and with no new search. Some bare vacancies then gave their electrons to the band, and fell by 0.4 to 1.5 eV (30% of r²SCAN's gap or more), so the small cell can hold forms that a film wouldn't. They were all three neutral ones whose filled level lay within 0.3 eV of the conduction edge, three of 13 from there to 0.7, and seven of nine at +1 within 0.6, but none of 13 deeper forms. With electrons kept at the defect, 39 levels moved by 0.05 eV (root mean square; 4% of that gap), and 81 formation energies by 0.06, but 20 others, in which more than five atoms move over 0.5 Å, by 0.18 (15%). At the same structures, 16 r²SCAN levels differed in VASP by 0.04 eV, and 40 formation energies by 0.07 (root mean squares; 3 and 5% of the gap). From each method's conduction edge, 29 levels lay on average 0.57 eV higher in r²SCAN than in the RPA with G₀W₀'s edge, and 0.40 higher in HSE06 (19 and 14% of G₀W₀'s gap). DD-PBE0's and HISS's differed from the RPA's by 2 and 5% of it (root mean squares), though their gaps are 17% wider. Where the ionised vacancy barely stays at its site, how far it settles depends on the search. ", "hops": "At 34 sites r²SCAN's search was repeated with twice the effort and another seed. Of their 50 lowest barriers, 37 stayed within 0.05 eV. The rest moved by a median of 24%, and three several-fold, mostly as the defect began in another form. At the full cutoff and with opposite finite differences, 12 hops' r²SCAN prefactors moved by 0.08 of a decade (root mean square; 20%), but the harmonic approximation itself wasn't tested. Converged again in cells eight times as large, in r²SCAN at the lower cutoff, 61 barriers moved by 0.10 eV (root mean square; 12% of their mean), and most where the defect rearranges the film widely. Nine more had saddles whose filled level lay over r²SCAN's conduction edge or within 0.3 eV of it, and at least four of those ionised. Even with their electrons kept at the defect, the nine fell by 25% on average (17% in HSE06 at those structures), and two by over 75%. At the same structures, 31 r²SCAN barriers differed in VASP by 0.05 eV (root mean square; 6%). Against the RPA at the same structures, 36 barriers of defects with H were on average 12% lower in r²SCAN, and 7 to 8% in HSE06 and DD-PBE0, while HISS's scattered by 12%. For 24 of bare vacancies, the root mean square difference was 5% in HSE06 and DD-PBE0, 10% in r²SCAN and 14% in HISS. "}, "lab_check": {"levels": "We found no measured thermodynamic level or formation energy of this defect in an amorphous film, so those and their trends with composition are unchecked. In crystalline ZnO, each method makes the vacancy deep, with no stable +1 charge, as is observed. Its filled level's depth there was 32% (1.0 eV) less than its absorption peak's energy in HSE06, which misses our bar of 0.8 eV, and 9 to 11% less in DD-PBE0 and HISS. With no bar set, 53 neutral vacancies' filled levels in amorphous InGaZnO₄ were compared with the mean optical depths of states in two sorts of transistor, which were put down to vacancies only by comparison with DFT. On average HSE06's were 17 and 31% too shallow, DD-PBE0's 36 and 13% too deep, and HISS's within 15%. HSE06's gap of amorphous InGaZnO₄ is 21% under measured ones, and DD-PBE0's and HISS's are 8 to 9% over.", "hops": "We found no measured barrier or rate that is known to be this defect's, so these values are unchecked. Models of films' anneals and transistors' drift that were built on like calculations have missed their tests against measurements."}, "density_g/cm³": 6.02, "sites": "32 in 8 cells, each chosen at random, apart from its cell's others", "of_which_are_in_a_lower_form_of_their_cell,_to_which_the_defect_led,_and_needn't_be_typical": 4, "mean_gap_eV": {"r²SCAN": 1.62, "HSE06": 2.67, "DD-PBE0": 3.61, "HISS": 3.64, "HSE06, relaxed": 2.72}, "sites_that_trap_no_further_electrons_in_r²SCAN,_which_alone_searched_them": 0, "other_sites_by_their_stable_charge_at_the_conduction_edge,_before_any_hop": {"r²SCAN": {"+2": 29, "0": 3}, "HSE06": {"+2": 26, "0": 6}, "DD-PBE0": {"0": 20, "+2": 12}, "HISS": {"+2": 19, "0": 13}, "HSE06, relaxed": {"+2": 24, "0": 6}}, "sites_whose_lowest_way_out_found_in_r²SCAN_is_to_ionise,_by_charge": {"0": 30}, "the level (+2/0) from the conduction edge, in eV": {"sites": 30, "mean": {"r²SCAN": 0.51, "HSE06": 0.33, "DD-PBE0": -0.05, "HISS": 0.05, "HSE06, relaxed": 0.3}, "standard_deviation": {"r²SCAN": 0.42, "HSE06": 0.43, "DD-PBE0": 0.43, "HISS": 0.46, "HSE06, relaxed": 0.43}, "least": {"r²SCAN": -0.54, "HSE06": -0.73, "DD-PBE0": -1.13, "HISS": -1.08, "HSE06, relaxed": -0.78}, "most": {"r²SCAN": 1.24, "HSE06": 1.09, "DD-PBE0": 0.71, "HISS": 0.83, "HSE06, relaxed": 1.05}, "HSE06's_mean_by_the_metals": {"Ga3": "0.53 at 3 sites", "In2Ga": "0.03 at 4 sites", "In3Ga": "0.33 at 7 sites", "InGa2": "0.33 at 10 sites"}, "note": "At 1 of those 30 sites it rests on a form that is shallow in r²SCAN, with a filled level over the conduction edge or within 0.3 eV of it, and half or more of such forms ionised in a larger cell."}, "the level (+2/0) from the conduction edge once each charge has made the most downhill of its lowest few hops, if any, in eV": {"sites": 31, "mean": {"r²SCAN": 0.52, "HSE06": 0.35, "DD-PBE0": -0.03, "HISS": 0.07, "HSE06, relaxed": 0.31}, "standard_deviation": {"r²SCAN": 0.39, "HSE06": 0.41, "DD-PBE0": 0.41, "HISS": 0.45, "HSE06, relaxed": 0.41}, "least": {"r²SCAN": -0.39, "HSE06": -0.63, "DD-PBE0": -1.04, "HISS": -1.06, "HSE06, relaxed": -0.66}, "most": {"r²SCAN": 1.24, "HSE06": 1.09, "DD-PBE0": 0.71, "HISS": 0.83, "HSE06, relaxed": 1.05}, "HSE06's_mean_by_the_metals": {"Ga3": "0.78 at 3 sites", "In2Ga": "-0.15 at 4 sites", "In3Ga": "0.57 at 8 sites", "InGa2": "0.23 at 10 sites"}, "note": "At 1 of those 31 sites it rests on a form that is shallow in r²SCAN, with a filled level over the conduction edge or within 0.3 eV of it, and half or more of such forms ionised in a larger cell."}, "the level (+2/0) from the conduction edge with both charges at the chosen site, before any settling elsewhere, in eV": {"sites": 28, "mean": {"r²SCAN": 0.17, "HSE06": -0.02, "DD-PBE0": -0.41, "HISS": -0.34, "HSE06, relaxed": -0.06}, "standard_deviation": {"r²SCAN": 0.35, "HSE06": 0.36, "DD-PBE0": 0.37, "HISS": 0.39, "HSE06, relaxed": 0.36}, "least": {"r²SCAN": -0.54, "HSE06": -0.73, "DD-PBE0": -1.13, "HISS": -1.08, "HSE06, relaxed": -0.78}, "most": {"r²SCAN": 0.97, "HSE06": 0.71, "DD-PBE0": 0.31, "HISS": 0.32, "HSE06, relaxed": 0.68}, "HSE06's_mean_by_the_metals": {"Ga3": "0.07 at 3 sites", "In2Ga": "-0.24 at 4 sites", "In3Ga": "0.03 at 7 sites", "InGa2": "0.11 at 8 sites"}, "note": "At 1 of those 28 sites it rests on a form that is shallow in r²SCAN, with a filled level over the conduction edge or within 0.3 eV of it, and half or more of such forms ionised in a larger cell."}, "the formation energy at charge +2, in eV": {"sites": 31, "mean": {"r²SCAN": 2.73, "HSE06": 2.89, "DD-PBE0": 3.73, "HISS": 3.94, "HSE06, relaxed": 2.96}, "standard_deviation": {"r²SCAN": 0.7, "HSE06": 0.74, "DD-PBE0": 0.75, "HISS": 0.83, "HSE06, relaxed": 0.75}, "least": {"r²SCAN": 1.75, "HSE06": 1.87, "DD-PBE0": 2.69, "HISS": 2.86, "HSE06, relaxed": 1.84}, "most": {"r²SCAN": 4.48, "HSE06": 4.67, "DD-PBE0": 5.53, "HISS": 5.92, "HSE06, relaxed": 4.76}, "HSE06's_mean_by_the_metals": {"In2Ga": "2.95 at 7 sites", "In3Ga": "3.16 at 5 sites", "InGa2": "2.79 at 12 sites"}}, "the formation energy at charge 0, in eV": {"sites": 31, "mean": {"r²SCAN": 3.74, "HSE06": 3.56, "DD-PBE0": 3.63, "HISS": 4.05, "HSE06, relaxed": 3.55}, "standard_deviation": {"r²SCAN": 0.45, "HSE06": 0.47, "DD-PBE0": 0.48, "HISS": 0.52, "HSE06, relaxed": 0.47}, "least": {"r²SCAN": 2.97, "HSE06": 2.76, "DD-PBE0": 2.8, "HISS": 3.07, "HSE06, relaxed": 2.77}, "most": {"r²SCAN": 4.48, "HSE06": 4.27, "DD-PBE0": 4.35, "HISS": 4.83, "HSE06, relaxed": 4.27}, "HSE06's_mean_by_the_metals": {"Ga3": "3.76 at 3 sites", "In2Ga": "3.10 at 4 sites", "In3Ga": "3.79 at 8 sites", "InGa2": "3.59 at 10 sites"}, "note": "At 1 of those 31 sites it rests on a form that is shallow in r²SCAN, with a filled level over the conduction edge or within 0.3 eV of it, and half or more of such forms ionised in a larger cell."}, "the trapped electrons' Kohn–Sham level, where it's the highest filled one, at charge 0, from the conduction edge, in eV": {"sites": 31, "mean": {"r²SCAN": -0.85, "HSE06": -1.43, "DD-PBE0": -2.27, "HISS": -1.97, "HSE06, relaxed": -1.53}, "standard_deviation": {"r²SCAN": 0.34, "HSE06": 0.43, "DD-PBE0": 0.46, "HISS": 0.52, "HSE06, relaxed": 0.36}, "least": {"r²SCAN": -1.43, "HSE06": -2.15, "DD-PBE0": -3.02, "HISS": -2.83, "HSE06, relaxed": -2.19}, "most": {"r²SCAN": -0.2, "HSE06": -0.59, "DD-PBE0": -1.36, "HISS": -0.94, "HSE06, relaxed": -0.88}, "HSE06's_mean_by_the_metals": {"Ga3": "-1.64 at 3 sites", "In2Ga": "-1.61 at 4 sites", "In3Ga": "-1.11 at 8 sites", "InGa2": "-1.65 at 10 sites"}, "note": "It leaves out any site whose level is buried in the valence band in one of these methods, and so may be too shallow. At 1 of those 31 sites it rests on a form that is shallow in r²SCAN, with a filled level over the conduction edge or within 0.3 eV of it, and half or more of such forms ionised in a larger cell."}, "the barrier of the lowest hop found at charge +2 (the vacancy moves), in eV": {"sites": 29, "mean": {"r²SCAN": 0.64, "HSE06": 0.67, "DD-PBE0": 0.67, "HISS": 0.71, "HSE06, relaxed": 0.67}, "standard_deviation": {"r²SCAN": 0.28, "HSE06": 0.3, "DD-PBE0": 0.31, "HISS": 0.39, "HSE06, relaxed": 0.3}, "least": {"r²SCAN": 0.25, "HSE06": 0.21, "DD-PBE0": 0.21, "HISS": 0.06, "HSE06, relaxed": 0.23}, "most": {"r²SCAN": 1.25, "HSE06": 1.26, "DD-PBE0": 1.29, "HISS": 1.42, "HSE06, relaxed": 1.26}, "HSE06's_mean_by_the_metals": {"In2Ga": "0.80 at 6 sites", "In3Ga": "0.48 at 4 sites", "InGa2": "0.68 at 12 sites"}}, "log10 of the rate per second of the lowest hop found at charge +2 (the vacancy moves), at 100 °C": {"sites": 27, "mean": {"r²SCAN": 4.5, "HSE06": 4.2, "DD-PBE0": 4.1, "HISS": 3.5, "HSE06, relaxed": 4.2}, "standard_deviation": {"r²SCAN": 3.9, "HSE06": 4.0, "DD-PBE0": 4.1, "HISS": 4.9, "HSE06, relaxed": 4.1}}, "log10 of the rate per second of the lowest hop found at charge +2 (the vacancy moves), at 250 °C": {"sites": 27, "mean": {"r²SCAN": 6.9, "HSE06": 6.7, "DD-PBE0": 6.6, "HISS": 6.2, "HSE06, relaxed": 6.7}, "standard_deviation": {"r²SCAN": 2.8, "HSE06": 2.9, "DD-PBE0": 2.9, "HISS": 3.4, "HSE06, relaxed": 2.9}}, "log10 of the rate per second of the lowest hop found at charge +2 (the vacancy moves), at 400 °C": {"sites": 27, "mean": {"r²SCAN": 8.3, "HSE06": 8.1, "DD-PBE0": 8.1, "HISS": 7.7, "HSE06, relaxed": 8.1}, "standard_deviation": {"r²SCAN": 2.2, "HSE06": 2.2, "DD-PBE0": 2.3, "HISS": 2.7, "HSE06, relaxed": 2.3}}, "the barrier of the lowest hop found at charge 0 (the vacancy moves), in eV": {"sites": 21, "mean": {"DD-PBE0": 1.87}, "standard_deviation": {"DD-PBE0": 0.64}, "least": {"DD-PBE0": 0.86}, "most": {"DD-PBE0": 3.12}, "note": "In r²SCAN the defect would probably ionise first at 19 of them, and the hop is shallow at 18 of them, where a larger cell would probably lower its barrier."}, "log10 of the rate per second of the lowest hop found at charge 0 (the vacancy moves), at 100 °C": {"sites": 21, "mean": {"DD-PBE0": -10.9}, "standard_deviation": {"DD-PBE0": 8.0}}, "log10 of the rate per second of the lowest hop found at charge 0 (the vacancy moves), at 250 °C": {"sites": 21, "mean": {"DD-PBE0": -3.7}, "standard_deviation": {"DD-PBE0": 5.6}}, "log10 of the rate per second of the lowest hop found at charge 0 (the vacancy moves), at 400 °C": {"sites": 21, "mean": {"DD-PBE0": 0.3}, "standard_deviation": {"DD-PBE0": 4.3}}}